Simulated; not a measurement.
{"material": "amorphous SiO₂/largely crystalline HfO₂ with an oxide layer of 50% Li and 50% Sn, at 3.6×10¹⁴ cations/cm²", "family": "thinner and thicker dipole layers between amorphous silica and largely crystalline hafnia", "design": {"dopant": "Sn", "codopant": "Li", "share": 50, "cations": 4}, "added_cations_1e14_per_cm2": {"Li": 1.81, "Sn": 1.81}, "method": "Learned potentials made this structure. NEP89 quenched the two films, and PET-MAD relaxed them, and then, with every mass set to 25 u, melted the middle of the stack at 5000 K, held it at 3200 K for 4.5 ps, cooled it to 1400 K in 9 ps and then to 100 K, and relaxed it. r²SCAN at 500 eV (PAW, Γ point, dipole correction) then relaxed it for up to 12 steps, towards 0.12 eV/Å. Atoms tagged 0 stayed where the potentials put them, and those tagged 2 moved as one body. The undoped stacks' and crystalline oxides' values were calculated beforehand in the DFT code, with the same PAW files. A threshold shift is the vacuum step of a blank, which is the same stack with a layer of HfO₂, less this stack's. The blank's layer has as many cations as this one. What HSE06 adds to the blank is taken from a blank with eight. No cell was tested for whether bonds still join the silica to the hafnia.", "check_against_measurements": "At this dose the method failed its check. With La, Al and Y, mean shifts from the blank were 0.165 V off, where predicting no shift gives 0.166, though the three came out in the measured order. From the stack with no layer, which wasn't the check's zero, they were 0.05 V off. The measured values were interpolated or scaled from other doses, and the other elements and quantities are unchecked at this one. No measured shift was compared for Li. No measured shift was compared for Sn.", "limits": "There is no silicon channel, gate metal or fixed charge, and the layer was put at the interface by hand. The potentials have no explicit long-range electrostatics. PET-MAD's energies favour large dipoles more than r²SCAN's do, so it probably exaggerates differences between layers. The slab's free faces can set its gap. The melt's height is fixed by an assumed volume for each oxide, which the added thickness mostly repeats.", "note": "This is one small glass. Its step scatters from glass to glass by 0.6 to 1.2 V, depending on the layer, so only the mean of many is a prediction. A state's shares are as the DFT code divides it among the atoms, and another division would give other shares.", "zero_of_the_shifts": "The blank only adds HfO₂ to HfO₂, which should shift nothing, yet its vacuum step lies 0.21 ± 0.05 V from that of the stack with no layer, for an unknown cause. So the zero of these shifts is unsure by about that much, and those from the blank were mostly more negative than the measured ones.", "threshold_shift_of_all_cells_V": {"mean": -0.306, "standard_error": 0.077, "cells": 124, "mean_from_the_stack_with_no_layer": -0.094}, "r2SCAN": {"vacuum_step_hafnia_less_silica_eV": -1.415, "slab_gap_eV": 3.859, "highest_filled_state_shares": {"O": 0.95, "Si": 0.0, "Hf": 0.03, "Sn": 0.01, "Li": 0.0}, "lowest_empty_state_shares": {"O": 0.57, "Si": 0.04, "Hf": 0.06, "Sn": 0.3, "Li": 0.03}, "threshold_shift_V": 0.228, "largest_force_left_eV_per_angstrom": 0.095, "dopants": {"Li": {"effective_coordination_number": 2.9, "oxygen_bond_angstrom": 1.915, "share_of_its_oxygens_on_Si": 0.4, "share_of_its_oxygens_on_Hf": 0.6}, "Sn": {"effective_coordination_number": 4.59, "oxygen_bond_angstrom": 2.0, "share_of_its_oxygens_on_Si": 0.44, "share_of_its_oxygens_on_Hf": 0.44}}, "Si_O_Si_bridges": 41, "oxygens_on_one_Si": 14, "O_O_bonds": 0}, "structure_from_the_learned_potentials": {"cell_angstrom": [10.5, 10.5, 28.0], "elements": "O O O O O O Si O O O O O Si Si O O Si O O Si O O Si Si O O O Si O Si Si O O O O O Si O O O Si O O Si Si Si O Si Si Si Si Si O O Si Si O O O O O Si O O Si O O O O O O O Hf O Hf Hf O Hf Hf Hf O Hf O O O O O O O Hf Hf O Hf Hf O O O O Hf O O O Hf O O O O Hf O O O O O Hf O O O Hf Hf Hf O Hf O O O Hf Hf O O O O O O O O O O Hf Hf O O O Hf O Sn O Li O Li Sn O O O", "tags": "110111010000111101000011111101010110011010100010111110011111100110000001211121212222122121212111212211212112111221112111122221221122122221211122111111111", "positions_angstrom": [[8.108, 6.869, 12.116], [1.977, 8.522, 15.148], [5.738, 10.232, 6.482], [6.947, 9.121, 12.659], [1.87, 7.124, 18.769], [5.024, 2.013, 9.798], [6.43, 6.566, 7.71], [0.228, 6.966, 12.098], [1.25, 0.537, 7.595], [0.655, 1.933, 5.474], [3.642, 8.702, 6.92], [6.142, 5.999, 9.232], [5.817, 5.146, 14.097], [4.912, 6.473, 10.162], [10.048, 1.377, 9.272], [6.444, 1.154, 11.821], [0.728, 7.141, 8.111], [2.277, 1.803, 9.621], [9.621, 7.134, 5.564], [8.644, 1.46, 8.449], [10.139, 5.967, 7.868], [3.02, 0.403, 5.802], [4.533, 4.044, 11.709], [8.503, 4.141, 14.378], [5.061, 0.274, 15.182], [9.495, 4.913, 13.319], [0.274, 9.466, 10.946], [3.379, 9.484, 12.192], [0.461, 9.756, 5.369], [6.675, 7.549, 12.506], [0.999, 1.764, 8.632], [4.045, 5.212, 10.693], [2.16, 6.698, 7.459], [1.002, 7.315, 9.669], [6.066, 3.67, 11.285], [4.944, 6.432, 6.996], [1.363, 0.512, 5.978], [7.649, 2.278, 9.519], [10.437, 10.002, 13.496], [7.773, 0.113, 8.223], [3.739, 1.061, 9.752], [8.379, 9.39, 6.052], [2.738, 0.048, 13.296], [7.14, 9.61, 7.11], [4.124, 10.233, 6.859], [3.674, 7.267, 7.631], [4.551, 4.688, 13.2], [10.28, 2.947, 6.459], [0.953, 8.009, 11.102], [7.438, 0.156, 12.637], [10.294, 0.1, 12.007], [9.445, 6.52, 12.971], [4.177, 7.875, 16.603], [0.056, 8.493, 7.516], [9.87, 8.713, 6.063], [6.415, 2.237, 10.586], [0.603, 1.503, 11.906], [2.433, 8.288, 11.668], [4.39, 8.732, 13.212], [7.775, 0.498, 14.192], [8.381, 5.053, 15.695], [9.252, 5.818, 6.512], [8.962, 2.128, 6.997], [5.579, 7.313, 11.349], [1.787, 5.674, 18.016], [9.746, 4.379, 5.868], [3.961, 7.389, 9.226], [6.796, 8.162, 7.773], [7.65, 5.815, 6.918], [4.055, 0.388, 8.353], [0.745, 3.134, 7.775], [3.756, 10.441, 10.934], [5.252, 6.896, 21.101], [10.061, 7.922, 16.87], [5.336, 0.757, 17.065], [8.915, 6.252, 17.118], [5.251, 3.012, 22.574], [7.074, 8.779, 18.468], [3.501, 4.308, 22.204], [1.695, 0.982, 17.297], [1.752, 3.013, 22.576], [7.003, 9.559, 22.202], [0.002, 0.53, 20.816], [7.001, 3.059, 20.62], [5.256, 9.79, 18.585], [5.254, 8.264, 22.572], [5.251, 0.205, 22.626], [1.76, 4.434, 19.087], [3.5, 3.058, 20.619], [0.108, 8.857, 15.066], [3.502, 9.559, 22.202], [8.743, 0.335, 11.705], [6.999, 4.308, 22.204], [10.35, 3.495, 18.58], [9.505, 7.327, 14.373], [0.315, 2.488, 16.989], [3.502, 0.531, 20.812], [6.92, 2.216, 16.768], [8.75, 6.895, 21.102], [0.005, 8.309, 20.615], [1.835, 1.914, 19.013], [5.274, 2.007, 18.944], [0.002, 9.556, 22.203], [8.792, 2.124, 18.976], [3.503, 5.781, 20.815], [5.275, 4.975, 15.596], [5.059, 7.232, 18.973], [1.751, 6.895, 21.1], [8.706, 9.843, 18.916], [8.591, 4.586, 18.352], [2.053, 2.795, 14.644], [8.752, 8.264, 22.573], [8.751, 0.205, 22.631], [7.075, 3.199, 18.527], [7.028, 7.166, 17.11], [10.3, 0.03, 16.345], [0.003, 3.056, 20.622], [8.464, 1.055, 15.9], [10.291, 8.839, 18.631], [3.64, 3.442, 18.57], [3.345, 10.25, 16.948], [5.253, 1.645, 21.101], [3.503, 8.308, 20.617], [1.751, 5.454, 22.627], [5.251, 5.455, 22.628], [5.203, 6.204, 17.178], [1.752, 1.645, 21.103], [8.753, 3.014, 22.576], [7.156, 10.185, 16.909], [3.501, 2.288, 16.978], [8.748, 5.454, 22.63], [7.0, 5.781, 20.814], [8.824, 7.237, 19.001], [7.005, 8.309, 20.616], [1.751, 8.263, 22.571], [7.004, 0.533, 20.814], [1.753, 0.204, 22.629], [3.52, 8.72, 18.423], [0.001, 4.309, 22.206], [0.368, 5.352, 17.292], [3.18, 5.256, 17.278], [5.441, 4.512, 18.382], [8.754, 1.646, 21.105], [10.499, 5.781, 20.816], [3.793, 9.279, 15.039], [9.125, 2.723, 14.827], [0.417, 3.238, 15.292], [1.589, 9.773, 18.539], [3.559, 3.621, 15.437], [2.184, 1.932, 12.954], [7.005, 4.088, 13.782], [3.492, 2.811, 11.794], [6.216, 6.706, 13.841]]}, "structure_after_r2SCAN": {"cell_angstrom": [10.5, 10.5, 28.0], "elements": "O O O O O O Si O O O O O Si Si O O Si O O Si O O Si Si O O O Si O Si Si O O O O O Si O O O Si O O Si Si Si O Si Si Si Si Si O O Si Si O O O O O Si O O Si O O O O O O O Hf O Hf Hf O Hf Hf Hf O Hf O O O O O O O Hf Hf O Hf Hf O O O O Hf O O O Hf O O O O Hf O O O O O Hf O O O Hf Hf Hf O Hf O O O Hf Hf O O O O O O O O O O Hf Hf O O O Hf O Sn O Li O Li Sn O O O", "tags": "110111010000111101000011111101010110011010100010111110011111100110000001211121212222122121212111212211212112111221112111122221221122122221211122111111111", "positions_angstrom": [[8.276, 7.298, 12.203], [2.069, 9.33, 15.326], [5.738, 10.232, 6.482], [6.993, 9.453, 12.808], [1.99, 8.006, 18.837], [5.0, 2.223, 9.723], [6.43, 6.566, 7.71], [0.384, 7.382, 12.174], [1.25, 0.537, 7.595], [0.655, 1.933, 5.474], [3.642, 8.702, 6.92], [6.142, 5.999, 9.232], [5.891, 5.537, 14.183], [5.044, 6.698, 10.205], [10.047, 1.378, 9.27], [6.465, 1.336, 11.752], [0.728, 7.141, 8.111], [2.293, 1.843, 9.6], [9.621, 7.134, 5.564], [8.644, 1.46, 8.449], [10.139, 5.967, 7.868], [3.02, 0.403, 5.802], [4.61, 4.263, 11.893], [8.626, 4.742, 14.53], [5.036, 1.136, 15.155], [9.683, 5.456, 13.504], [0.472, 9.77, 10.877], [3.487, 9.749, 12.193], [0.461, 9.756, 5.369], [6.786, 7.91, 12.431], [0.999, 1.764, 8.632], [4.243, 5.608, 11.079], [2.16, 6.698, 7.459], [1.008, 7.453, 9.671], [6.069, 3.807, 11.323], [4.944, 6.432, 6.996], [1.363, 0.512, 5.978], [7.639, 2.353, 9.462], [10.592, 10.458, 13.395], [7.773, 0.113, 8.223], [3.788, 1.174, 9.698], [8.379, 9.39, 6.052], [2.806, 0.389, 13.189], [7.14, 9.61, 7.11], [4.124, 10.233, 6.859], [3.674, 7.267, 7.631], [4.671, 4.702, 13.478], [10.28, 2.947, 6.459], [1.101, 8.281, 11.048], [7.516, 0.462, 12.615], [10.364, 0.41, 11.871], [9.612, 7.045, 13.096], [4.318, 8.708, 16.648], [0.056, 8.493, 7.516], [9.87, 8.713, 6.063], [6.397, 2.41, 10.527], [0.581, 1.879, 11.769], [2.605, 8.535, 11.591], [4.438, 9.115, 13.339], [7.9, 0.996, 14.097], [8.468, 5.702, 15.801], [9.252, 5.818, 6.512], [8.962, 2.128, 6.997], [5.831, 7.771, 11.124], [1.895, 6.546, 18.109], [9.746, 4.379, 5.868], [3.961, 7.389, 9.226], [6.796, 8.162, 7.773], [7.65, 5.815, 6.918], [4.055, 0.388, 8.353], [0.745, 3.134, 7.775], [3.941, 10.639, 10.925], [5.374, 7.826, 21.134], [10.108, 8.744, 16.919], [5.405, 1.553, 17.109], [8.992, 7.05, 17.134], [5.373, 3.942, 22.607], [7.111, 9.549, 18.484], [3.624, 5.238, 22.237], [1.842, 1.868, 17.25], [1.874, 3.943, 22.609], [7.125, 10.489, 22.235], [0.124, 1.459, 20.849], [7.124, 3.988, 20.653], [5.339, 10.656, 18.668], [5.376, 9.194, 22.605], [5.374, 1.134, 22.659], [1.87, 5.306, 19.168], [3.622, 3.987, 20.652], [0.203, 9.562, 15.119], [3.624, 10.488, 22.235], [8.789, 0.482, 11.615], [7.122, 5.238, 22.237], [10.466, 4.374, 18.605], [9.668, 7.926, 14.457], [0.507, 3.388, 17.028], [3.624, 1.46, 20.845], [7.037, 2.922, 16.819], [8.872, 7.824, 21.135], [0.127, 9.239, 20.648], [2.038, 2.774, 19.01], [5.379, 2.858, 18.96], [0.124, 10.486, 22.236], [8.925, 3.002, 19.025], [3.625, 6.711, 20.848], [5.449, 5.667, 15.706], [5.226, 8.114, 18.992], [1.873, 7.824, 21.133], [8.726, 10.712, 18.84], [8.684, 5.44, 18.411], [2.054, 2.805, 14.759], [8.874, 9.193, 22.606], [8.873, 1.135, 22.664], [7.192, 4.012, 18.536], [7.124, 7.933, 17.112], [10.293, 0.812, 16.24], [0.125, 3.986, 20.655], [8.443, 1.636, 15.844], [10.335, 9.723, 18.65], [3.737, 4.289, 18.582], [3.479, 11.07, 17.003], [5.375, 2.575, 21.134], [3.625, 9.238, 20.65], [1.874, 6.384, 22.66], [5.373, 6.384, 22.662], [5.297, 6.987, 17.203], [1.874, 2.574, 21.136], [8.875, 3.944, 22.61], [7.105, 10.842, 16.833], [3.644, 3.119, 16.971], [8.87, 6.384, 22.663], [7.122, 6.71, 20.847], [8.902, 8.104, 19.029], [7.127, 9.239, 20.649], [1.873, 9.193, 22.604], [7.126, 1.462, 20.847], [1.875, 1.134, 22.662], [3.609, 9.585, 18.454], [0.123, 5.238, 22.239], [0.47, 6.242, 17.396], [3.294, 6.144, 17.385], [5.566, 5.35, 18.44], [8.876, 2.576, 21.138], [10.622, 6.711, 20.849], [3.902, 10.02, 15.053], [9.217, 3.304, 14.934], [0.519, 3.714, 15.232], [1.626, 10.654, 18.485], [3.744, 3.719, 15.144], [2.108, 2.205, 12.927], [7.162, 4.59, 13.878], [3.429, 3.167, 11.851], [6.129, 7.018, 13.612]]}, "run_times": ["melt and quench of 2 cells with the learned potential PET-MAD, 64 runs (153 atoms): 2,410 to 6,810 s each on 4 vCPUs (AMD EPYC, Intel Xeon).", "r²SCAN relaxation, 128 runs (153 atoms): 100 to 807 s each on 16 vCPUs (AMD EPYC, Intel Xeon).", "HSE06 single point, 4 runs (153 atoms): 536 to 932 s each on 16 vCPUs (AMD EPYC, Intel Xeon)."]}